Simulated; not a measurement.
{"formula": "Zr5Al3S", "space_group": "P6_3/mcm", "property": "magnetic moments under pressure", "method": {"name": "r²SCAN, from cells of slightly less and more volume with the shape and atoms relaxed, at 0 K", "program": "dft", "known_error": "In our tests of r²SCAN on three strongly magnetic metals, the net moment's fall with pressure was within 12% of the measured one in two of them, but three times too small in YFe₂, and in 29 crystals whose d ln m/d ln V was 1 or more, another meta-GGA found no magnetic order in half, and typically differed by a factor of two in the rest."}, "caution": "Some of these results are doubtful; see the notes after them.", "values": {"log_moment_slope_with_log_volume": null, "hydrostatic_bulk_modulus_GPa": 116}, "structure": {"cell": {"a": 8.302, "c": 5.976}, "sites": [["Zr", "4d", "1/3", "2/3", 0], ["Zr", "6g", 0.2519, 0, 0.25], ["Al", "6g", 0.6005, 0, 0.25], ["S", "2b", 0, 0, 0]], "relaxed_in": "r²SCAN", "starting_structure": "a guess, made by putting other elements into another crystal's structure, and relaxing or resizing it with learned potentials"}, "ground_state": {"method": "r²SCAN", "program": "dft", "energy_above_hull_meV_per_atom": 19, "magnetic_order": "ferromagnetic", "kind_of_order_is_decided_in_this_method": false}, "notes_on_the_results": {"notes": ["With 2% less and more volume (steps of 0.02 in ln V), and the shape and atoms relaxed, in the same magnetic order, the pressure changes by +2.41 and −2.23 GPa, which is a bulk modulus of 116 GPa. Each 1% of volume changes a by 0.31% and c by 0.38%.", "The moments are too weak for a slope, at 0.031 μB per atom. From the squeezed cell to the stretched one, the integral of the spin density's size is 0.028, 0.031 and 0.037 μB per atom.", "Its elastic constants didn't settle whether the structure is mechanically stable, and these results are for it with its symmetry kept.", "The remaining notes are on the crystal's structure and ground state.", "The magnetic order is undecided, since the lowest states are too close to rank with confidence. DFT often gives a metal weak moments that the real one lacks, so this one's may not be real."]}, "run_times": {"this_property": ["r²SCAN relaxation in a fixed cell, 5 runs (18 atoms, 324 k-points, spin-polarised): from 29 s (1 step) to 90 s (3 steps) on 16 vCPUs (AMD EPYC), summing to 3.6 min."]}}